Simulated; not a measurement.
{"subject": "Diffusion of one Mn adatom on Mo(211)", "series": ["Adatoms on Mo(211), in which the adatom changes", "Mn adatoms on metals' bcc (211) faces, in which the substrate's metal changes"], "substrate": "The cell has Mo₈₄ and one adatom, in 10.89 × 13.34 Å at 90°, and is 23.2 Å high. It was cut from the bcc crystal (a = 3.143 Å in r²SCAN+rVV10), with close-packed rows along x, and its lowest 36 atoms are held. The clean slab was relaxed in each semilocal method, also from one random shake, which found nothing lower by over 0.02 eV. No other reconstruction was tried, whatever the real face does.", "method": {"r²SCAN+rVV10": "Plane-wave PAW in the DFT code, with a cutoff of 510 eV (the middle of a smooth one), 3 × 3 k-points centred on Γ, Gaussian smearing of 0.15 eV extrapolated to zero, and a dipole correction. Spin is collinear, with a free moment. Each site and saddle is converged to 0.03 eV/Å on DFT's own forces, and each saddle's DFT curvature along its path is negative or nearly zero, unless a doubt says otherwise. Forces had an SCF tolerance of 1e-6 eV an atom, which is looser than the default. Each energy had the default, and the program's search for lower electronic states. In a magnetic slab that search keeps the order of the slab's moments.", "PBEsol": "Converged in the same way at its own lattice constant (-0.4%), with a cutoff of 420 eV. r²SCAN+rVV10's points didn't give its barriers, so it had a search of its own, from those paths.", "RPBE": "Converged in the same way at its own lattice constant (+1.0%), with a cutoff of 420 eV. r²SCAN+rVV10's points didn't give its barriers, so it had a search of its own, from those paths.", "search": "The learned potential PET-OMat-S v1.0.0, corrected to this case's 87 r²SCAN+rVV10 points, proposed the structures. From 9 unlike places it found 3 sites and traced 6 paths between sites, and 2 exchanges with one surface atom, of which DFT followed the lowest if it came within about 0.6 eV of the hops. Every energy here is DFT's, but which sites a saddle joins, and the stability of each point in other directions, rest on that corrected potential.", "left_out": "The energies have no zero-point or thermal part, and no spin–orbit coupling. The cell is neutral, and the surface has no defects but those named."}, "known_errors": ["Against 87 measured barriers on flat faces, mostly of metals, r²SCAN+rVV10's median error is 26% (0.08 eV), more often too high than too low, which misses our mark of 20%. Between cases that share an adatom or a substrate and differ by over 0.1 eV, it has the right order in 169 of 186 pairs, with a mean error of 47% of the mean difference. The measurements have errors too, and those of different laboratories sometimes differ severalfold. On the 67 that all three have, the median errors are 25% in r²SCAN+rVV10, 26% in PBEsol and 19% in RPBE.", "Against 26 measured adsorption energies of metal atoms, nearly all on metals, r²SCAN+rVV10's median error is 26% (0.53 eV; always guessing the measured median gives 15%), and it binds too strongly in 21. That misses our mark of 10%.", "A harder search from other starts, begun on another potential, was made for 24 random cases of this sort. It changed none of 31 barriers by over 0.03 eV, and 2 more had a value in only one of the searches. Rearranged structures are only met by chance, and it met one over 0.1 eV below the usual search's lowest in 1 of those cases. In one its lowest site was 1.6 eV (20%) higher.", "In 15 random cases on flat metals, two more layers with a finer k-mesh and more vacuum changed barriers by a mean of 0.01 eV (2% of their mean size) and at most 0.03 eV, and adsorption energies by a mean of 0.04 eV (1% or less of their mean size) and at most 0.14 eV. In 1 case the larger cell gave no barrier. In one more the two cells' lowest sites were unlike structures, 2.8 eV apart.", "In 11 random cases on flat metals, a wider cell changed barriers by a mean of 0.01 eV (3% of their mean size) and at most 0.07 eV, and adsorption energies by a mean of 0.04 eV (1% of their mean size) and at most 0.11 eV. In one more the two cells' lowest sites were unlike structures, 1.1 eV apart."], "meanings": "An adsorption energy is from the clean slab and the free atom, and is negative where the atom binds. A barrier for hopping is the highest saddle on the lowest route that was found from the adatom's lowest site to a copy of it, less that site's energy. A structure counts as rearranged, and not as a site, if an atom of the slab has left its place, or if the adatom lies over 2 Å below where it would touch the slab from above (by covalent radii). In an exchange the adatom takes a surface atom's place, and that atom becomes the adatom. Its barrier also counts from the lowest site.", "doubts": ["Some of these results are doubtful; see the notes after them."], "energies_eV": {"barrier for hopping, in the easiest direction": {"r²SCAN+rVV10": 0.329, "PBEsol": 0.386, "RPBE": 0.327}, "barrier for hopping, in any other direction": {"r²SCAN+rVV10": 1.438, "PBEsol": 1.592}, "barrier for exchange with a surface atom": {"r²SCAN+rVV10": 1.734, "PBEsol": 1.386, "RPBE": 1.444}, "adsorption energy": {"r²SCAN+rVV10": -3.721, "PBEsol": -4.155, "RPBE": -3.185}}, "not_found": ["RPBE has no barrier for hopping in any other direction, as it didn't converge on a saddle at the top of the path."], "agreement_between_methods": ["The barrier for hopping spans 0.059 eV among these 3 methods, or 17% of their mean size.", "The adsorption energy spans 0.970 eV among these 3 methods, or 26% of their mean size.", "Of the easiest hop and exchange, the easiest hop is lower in r²SCAN+rVV10, PBEsol and RPBE.", "They agree on the sign of each energy that more than one of them gives."], "rates_per_second": {"about": "At 25, 100, 250 and 400 °C, for crossing one copy of that saddle from the site that its barrier counts from, by transition-state theory with no tunnelling or recrossing. Every method takes r²SCAN+rVV10's prefactors, which treat the adatom alone, on a held slab, as a quantum harmonic oscillator. The prefactors haven't been checked against measurements, and an error of 0.1 eV in a barrier changes a rate 49-fold at 25 °C and 5.6-fold at 400 °C.", "hopping, in the easiest direction": {"prefactor": "2.8e12, 2.8e12, 2.8e12, 2.8e12 (from vibrations of 2.6, 3.9 and 4.8 THz at the site, and 3.8 and 4.7 THz across the saddle)", "r²SCAN+rVV10": "7.6e6, 1.0e8, 1.9e9, 9.5e9", "PBEsol": "8.3e5, 1.7e7, 5.3e8, 3.6e9", "RPBE": "8.3e6, 1.1e8, 2.0e9, 9.8e9", "fastest_over_slowest": "9.9, 6.3, 3.7, 2.8"}, "hopping, in any other direction": {"prefactor": "4.4e12, 4.4e12, 4.4e12, 4.4e12 (from vibrations of 2.6, 3.9 and 4.8 THz at the site, and 2.4 and 4.6 THz across the saddle)", "r²SCAN+rVV10": "2.2e-12, 1.7e-7, 6.2e-2, 7.5e1", "PBEsol": "5.5e-15, 1.4e-9, 2.0e-3, 5.3e0", "fastest_over_slowest": "4.0e2, 1.2e2, 30, 14"}, "exchange with a surface atom": {"prefactor": "2.8e12, 2.8e12, 2.8e12, 2.8e12 (assumed to be that for hopping in the easiest direction, so these rates may be tenfold off or more)", "r²SCAN+rVV10": "1.4e-17, 1.1e-11, 5.5e-5, 2.9e-1", "PBEsol": "1.0e-11, 5.3e-7, 1.2e-1, 1.2e2", "RPBE": "1.1e-12, 8.7e-8, 3.4e-2, 4.3e1", "fastest_over_slowest": "7.6e5, 5.0e4, 2.3e3, 4.0e2"}}, "routes_in_r²SCAN+rVV10": {"barrier for hopping, in the easiest direction": "The route runs along the close-packed rows. On the corrected potential the route has 1 move, of 2.7 Å, and advances by (2.7, 0.0) Å.", "barrier for hopping, in any other direction": "The route runs across the close-packed rows. On the corrected potential the route has 3 moves, of 1.5, 2.2 and 1.5 Å, and advances by (0.0, -4.4) Å.", "barrier for exchange with a surface atom": "On the corrected potential the Mo atom that is pushed out ends 5.2 Å from where the adatom was, across the close-packed rows."}, "sites_and_saddles_in_r²SCAN+rVV10": {"lowest site": {"nearest_neighbours_A": "1 Mo at 2.62, 1 Mo at 2.74, 1 Mo at 2.75, 1 Mo at 2.98, 2 Mo at 3.12", "height_over_the_clean_slab's_outermost_atom_A": 1.31, "most_displaced_atom_of_the_slab": "Mo, by 0.06 Å", "adatom's_Bader_charge_e": 0.22, "adatom's_Hirshfeld_moment_muB": 4.33, "cell's_moment_muB": 3.48, "change_in_the_work_function_eV": -0.03, "atoms_around_the_adatom_A": "Mn 0.00 0.00 0.00; Mo 0.94 0.00 -2.45; Mo -0.87 2.26 -1.30; Mo -0.87 -2.26 -1.30; Mo -1.81 0.00 -2.37; Mo 1.82 2.19 -1.29; Mo 1.82 -2.19 -1.29"}, "saddle of the hop in the easiest direction": {"energy_over_the_lowest_site_eV": 0.329, "nearest_neighbours_A": "1 Mo at 2.65, 2 Mo at 2.72", "height_over_the_clean_slab's_outermost_atom_A": 1.43, "most_displaced_atom_of_the_slab": "Mo, by 0.08 Å", "adatom's_Bader_charge_e": 0.27, "adatom's_Hirshfeld_moment_muB": 4.42, "cell's_moment_muB": 3.28, "change_in_the_work_function_eV": -0.05, "adatom's_rough_share_of_the_motion_along_the_path": 0.98, "atoms_around_the_adatom_A": "Mn 0.00 0.00 0.00; Mo -0.48 0.00 -2.61; Mo 0.46 -2.27 -1.43; Mo 0.46 2.27 -1.43; Mo 2.24 0.00 -2.49; Mo -2.19 -2.20 -1.40; Mo -2.19 2.20 -1.40; Mo -3.18 0.00 -2.52; Mo 3.15 -2.22 -1.41; Mo 3.15 2.22 -1.41"}, "saddle of the hop in another direction": {"energy_over_the_lowest_site_eV": 1.438, "nearest_neighbours_A": "1 Mo at 2.64, 1 Mo at 2.67", "height_over_the_clean_slab's_outermost_atom_A": 2.27, "most_displaced_atom_of_the_slab": "Mo, by 0.06 Å", "adatom's_Bader_charge_e": 0.19, "adatom's_Hirshfeld_moment_muB": 4.64, "cell's_moment_muB": 4.1, "change_in_the_work_function_eV": -0.26, "adatom's_rough_share_of_the_motion_along_the_path": 0.99, "atoms_around_the_adatom_A": "Mn 0.00 0.00 0.00; Mo -1.36 0.00 -2.26; Mo 1.42 0.00 -2.26; Mo 0.43 2.22 -3.36; Mo 0.43 -2.22 -3.36; Mo -4.06 0.00 -2.24; Mo -2.29 2.23 -3.36; Mo -2.29 -2.23 -3.36; Mo 4.08 0.00 -2.24"}, "saddle of the exchange": {"energy_over_the_lowest_site_eV": 1.734, "nearest_neighbours_A": "1 Mo at 2.56, 1 Mo at 2.59, 1 Mo at 2.70, 1 Mo at 2.90", "height_over_the_clean_slab's_outermost_atom_A": 0.86, "most_displaced_atom_of_the_slab": "Mo, by 1.49 Å, with its neighbours 1 Mo at 2.36, 1 Mn at 2.56, 1 Mo at 2.57 Å", "adatom's_Bader_charge_e": 0.18, "adatom's_Hirshfeld_moment_muB": 4.09, "cell's_moment_muB": 3.4, "change_in_the_work_function_eV": -0.06, "adatom's_rough_share_of_the_motion_along_the_path": 0.29, "atoms_around_the_adatom_A": "Mn 0.00 0.00 0.00; Mo -0.06 -2.55 -0.20; Mo -1.24 1.07 -2.01; Mo 1.56 0.98 -1.97; Mo 2.50 -1.19 -0.86; Mo -2.73 -1.22 -0.90; Mo -0.22 3.19 -0.86; Mo 0.58 -1.23 -3.16; Mo -2.10 -1.21 -3.25; Mo 2.48 3.21 -0.86"}, "end of the exchange": {"nearest_neighbours_A": "1 Mo at 2.71, 1 Mo at 2.75, 2 Mo at 2.78, 1 Mo at 2.79, 1 Mo at 2.97, 2 Mo at 3.07, 1 Mo at 3.16", "height_over_the_clean_slab's_outermost_atom_A": 0.18, "most_displaced_atom_of_the_slab": "Mo, by 3.03 Å, with its neighbours 1 Mo at 2.38, 1 Mo at 2.56, 1 Mo at 2.60 Å", "place": "in the place of the atom that it pushed out", "adatom's_Bader_charge_e": 0.27, "adatom's_Hirshfeld_moment_muB": 4.04, "cell's_moment_muB": 3.69, "change_in_the_work_function_eV": -0.07, "atoms_around_the_adatom_A": "Mn 0.00 0.00 0.00; Mo 0.82 0.01 -2.58; Mo -0.95 -2.22 -1.32; Mo -1.00 2.25 -1.27; Mo -2.78 -0.04 -0.15; Mo 2.78 0.03 -0.20; Mo -1.83 -2.17 0.89; Mo 1.76 -2.16 -1.27; Mo 1.73 2.19 -1.27; Mo -1.89 0.02 -2.54"}}, "in_the_other_searches": {"PBEsol": {"lowest site": {"nearest_neighbours_A": "1 Mo at 2.48, 2 Mo at 2.64, 1 Mo at 2.84", "size_of_the_adatom's_moment_muB": 3.59}, "saddle of the easiest hop": {"nearest_neighbours_A": "1 Mo at 2.48, 1 Mo at 2.62, 1 Mo at 2.63", "size_of_the_adatom's_moment_muB": 3.78}}, "RPBE": {"lowest site": {"nearest_neighbours_A": "1 Mo at 2.59, 1 Mo at 2.73, 1 Mo at 2.74, 1 Mo at 2.95", "size_of_the_adatom's_moment_muB": 3.96}, "saddle of the easiest hop": {"nearest_neighbours_A": "1 Mo at 2.61, 2 Mo at 2.71", "size_of_the_adatom's_moment_muB": 4.11}}}, "clean_surface": {"work_function_eV": {"r²SCAN+rVV10": 4.17, "PBEsol": 4.17, "RPBE": 3.91}, "top_layer's_d_band_centre_from_the_Fermi_level_eV": {"r²SCAN+rVV10": {"Mo": -0.21}}, "largest_Hirshfeld_moment_of_an_atom_muB": {"r²SCAN+rVV10": 0.22, "PBEsol": 0.0, "RPBE": 0.0}}, "free_atom": {"moment_muB": {"r²SCAN+rVV10": 5.0, "PBEsol": 5.0, "RPBE": 5.0}}, "notes_on_the_results": {"doubts": ["The separate search in PBEsol and RPBE gave a lower barrier for exchange with a surface atom. Its saddle isn't quite r²SCAN+rVV10's, so the difference may be a missed path's, and not the functional's.", "The clean slab is magnetic in r²SCAN+rVV10 (up to 0.22 μB on an atom), but not in PBEsol and RPBE. That magnetism may be an error of the functional, which its values then carry."]}, "run_times": ["r²SCAN+rVV10 relaxation of a bulk metal in the DFT code (1 atoms): 9 s on 8 vCPUs (AMD EPYC).", "r²SCAN+rVV10 relaxation of a clean slab (84 atoms): 2,131 s on 16 vCPUs (AMD EPYC).", "search for sites and paths on the learned potential PET-OMat-S v1.0.0 (85 atoms): 90 s on 8 vCPUs (Intel Xeon).", "r²SCAN+rVV10 single points that steer the search in the DFT code, 9 runs (85 atoms): 37 to 82 s each on one H100.", "search for sites and paths on the learned potential PET-OMat-S v1.0.0, corrected to the DFT points so far, 23 runs (85 atoms): 179 to 1,195 s each on 8 vCPUs (AMD EPYC, Intel Xeon).", "r²SCAN+rVV10 points that settle a minimum, and its search for lower states, in the DFT code, 8 runs (85 atoms): 101 to 250 s each on one H100.", "r²SCAN+rVV10 points that settle a saddle, and its search for lower states, in the DFT code, 4 runs (85 atoms): 148 to 396 s each on one H100.", "r²SCAN+rVV10 single point of a clean slab, with the search for lower states, in the DFT code (84 atoms): 144 s on one H100.", "r²SCAN+rVV10 states of a free atom in the DFT code (1 atoms): 39 s on 8 vCPUs (AMD EPYC).", "r²SCAN+rVV10 single points for the adatom's vibrations in the DFT code, 3 runs (85 atoms): 73 to 80 s each on one H100.", "PBEsol relaxation of a bulk metal in the DFT code (1 atoms): 7 s on 8 vCPUs (AMD EPYC).", "PBEsol relaxation of a clean slab, 2 runs (84 atoms): 53 to 301 s each on 16 vCPUs (AMD EPYC).", "PBEsol single point of a clean slab, with the search for lower states, in the DFT code (84 atoms): 290 s on 16 vCPUs (AMD EPYC).", "PBEsol states of a free atom in the DFT code (1 atoms): 10 s on 8 vCPUs (AMD EPYC).", "PBEsol points that settle a saddle, and its search for lower states, in the DFT code, 5 runs (85 atoms): 78 to 107 s each on one H100.", "PBEsol points that settle a minimum, and its search for lower states, in the DFT code, 3 runs (85 atoms): 31 to 73 s each on one H100.", "PBEsol single points that steer the search in the DFT code, 2 runs (85 atoms): 12 to 19 s each on one H100.", "RPBE relaxation of a bulk metal in the DFT code (1 atoms): 7 s on 8 vCPUs (AMD EPYC).", "RPBE relaxation of a clean slab, 2 runs (84 atoms): 43 to 375 s each on 16 vCPUs (AMD EPYC).", "RPBE single point of a clean slab, with the search for lower states, in the DFT code (84 atoms): 322 s on 16 vCPUs (AMD EPYC).", "RPBE states of a free atom in the DFT code (1 atoms): 13 s on 8 vCPUs (AMD EPYC).", "RPBE points that settle a saddle, and its search for lower states, in the DFT code, 14 runs (85 atoms): 39 to 226 s each on one H100.", "RPBE points that settle a minimum, and its search for lower states, in the DFT code, 5 runs (85 atoms): 44 to 95 s each on one H100.", "RPBE single points that steer the search in the DFT code, 6 runs (85 atoms): 17 to 29 s each on one H100."]}